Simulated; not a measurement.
{"material": "amorphous Si₀.₆Be₀.₄O₁.₆ on GaN", "family": "amorphous insulators on GaN and silicon carbide", "design": {"channel": "GaN", "host": "Si", "guest": "Be", "share": 0.4, "nitrogen": 0}, "what": "band alignment of amorphous Si₀.₆Be₀.₄O₁.₆ on GaN(0001)", "method": "The line-up is the mean of 10 stacks in r²SCAN, and the insulator's edges are the median of 6 vibrating cells in dielectric-dependent PBE0. All were quenched with the learned potential PET-MAD. The channel's edges are HSE06's, with spin–orbit coupling. The code is our DFT code, but for the channel's lattice and spin–orbit shift and the permittivity, which are VASP's. The interfaces are abrupt, with no interlayer. A stack has a gap if r²SCAN gives it over 0.3 eV at its one k-point. The others are averaged in, and the barriers are unsound if they are the majority. The optical permittivity is from r²SCAN in VASP.", "check_against_measurements": {"summary": "Barriers for holes were compared with 18 photoemission values from three groups, mostly of simple oxides on GaN. A change of insulator within one group's values was 0.63 eV off, against 1.03 eV for predicting no change, but among the metal oxides alone it was hardly better than predicting no change. Barriers for electrons failed the same check (1.6 eV off, no better than no change), and oxynitrides, the interface's own dipole and the other properties are unchecked.", "properties": {"barrier for holes": {"bar": "missed, with an error in a change of 0.63 eV, where 0.5 was allowed and predicting no change gives 1.03", "least_change_taken_as_resolved": "0.65 eV"}}, "failed": {"barrier for electrons": "an error in a change of 1.63 eV, against a bar of 0.50 and 1.60 for predicting no change"}}, "known_limit": "Against 12 measured cases on GaN and SiC, ten of this method's conduction edges were within about 0.8 eV, as often high as low. MgO's was about 3 eV too low, and that of an oxide of Al and Ti 1.5 eV too high. So a change in the barrier for electrons between insulators was no better than predicting none.", "caveats": ["By our own rule, a cell is partly crystallised if its cations' strongest Bragg peak is over half a perfect crystal's. Glassy ones have 0.15 to 0.4 of it, and some lie between.", "The hybrid's gaps of these glasses can miss those of real films by about 2 eV either way. Silica's is 9.9 eV against a measured 8.9 (Afanas'ev and Stesmans, 2000), and MgO's barriers on GaN are 2.3 eV for holes and 0.1 for electrons, against a measured 1.2 and 2.8 (Supardan and colleagues, 2019)."], "against_photoemission": "This very pair wasn't compared. In the check's SiO₂ on GaN, the barrier for holes is within 0.1 eV of the median of 2 series of measurements (whose values span 1.2 eV). This design may miss by another amount.", "percent_of_stacks_with_a_gap": 100.0, "channel_gap_ev": 3.154, "values": {"electron_barrier_ev": 4.311, "hole_barrier_ev": 1.804, "insulator_gap_ev": 9.268, "density_g_cm3": 2.232, "optical_permittivity": 2.231}, "standard_errors_of_sampling": {"electron_barrier_ev": 0.246, "hole_barrier_ev": 0.275, "insulator_gap_ev": 0.167, "density_g_cm3": 0.027, "optical_permittivity": 0.014}, "partly_crystallised_but_counted_with_the_rest": {"stacks": "0 of 10", "cells_of_the_glass": "0 of 6"}, "definitions": "The barrier for holes is the channel's valence edge less the insulator's, and that for electrons is the insulator's conduction edge less the channel's. By our own rule, the glass's valence edge passes over one filled level for every 20 anions, which in oxides usually puts it 0.2 to 0.7 eV under the highest, and with nitrogen can put it further. Its conduction edge passes over up to as many empty levels that are spread over fewer than ten atoms.", "run_times": ["r²SCAN and HSE06 on the channel's crystal in our DFT code (4 atoms): 11 s on 16 vCPUs (Intel Xeon).", "melt, quench and vibrations of the glass with PET-MAD, 6 runs (125 atoms): 1,884 to 1,982 s each on 4 vCPUs (AMD EPYC).", "r²SCAN relaxation of the glass in our DFT code, 6 runs (125 atoms): 118 to 364 s each on 16 vCPUs (AMD EPYC).", "levels of the glass in our DFT code, once with HSE06 and twice with dielectric-dependent PBE0, 6 runs (125 atoms): 246 to 397 s each on 16 vCPUs (AMD EPYC, Intel Xeon).", "melt and quench of the insulator on the channel with PET-MAD, 10 runs (307 atoms): 826 to 3,410 s each on 16 vCPUs (AMD EPYC, Intel Xeon).", "r²SCAN relaxation of the stack in our DFT code, 10 runs (397 atoms): 290 to 1,645 s each on 16 vCPUs (AMD EPYC, Intel Xeon)."]}